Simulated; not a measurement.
{"formula": "RbLuO2", "space_group": "R-3m", "property": "point defect", "of": {"defect": "O vacancy"}, "method": {"name": "r²SCAN supercell at one k-point, searched from several starting structures in PBEsol, corrected for its size, and set against HSE06's band edges", "program": "VASP 6.6.1, with our DFT code for the band edges and the permittivity, and pydefect 0.10.1 for the correction", "known_error": "Seven anion vacancies' levels were 0.6 eV from measured ones on average; formation energies were 0.5 eV off for Schottky and Frenkel pairs, nearly all in halides, and a like calculation of neutral oxygen vacancies was 0.8 eV off."}, "notes": ["Charges from +2 to 0 were calculated, in a supercell of 48 atoms whose images lie 9.6 Å apart. There, at one mean-value k-point, away from Γ, VASP relaxed five defect structures with PBEsol, and then, with r²SCAN, the best at each charge that the defect held. A relaxation stops, often at its first step in the second functional, once it is predicted to gain under 4 meV more in the first or 8 meV in the second, and that gain is counted. One that runs out of steps may have up to 50 meV left. The size correction (after Kumagai and Oba) uses a static permittivity of 9.8 to 16.7 by axis.", "The remaining notes are on the crystal's structure and ground state.", "The gap in r²SCAN is typically 20 to 30% too narrow, by our tests."], "caution": "Some of these results are doubtful; see the notes after them.", "values": {"host_band_gap_eV": 5.02, "stable_charges": [2, 1, 0], "further_charges_may_be_stable": true, "transition_levels": [{"charges": "+2/+1", "above_valence_band_eV": 2.5, "below_conduction_band_eV": 2.52}, {"charges": "+1/0", "above_valence_band_eV": 3.94, "below_conduction_band_eV": 1.08}], "formation_energy_with_fermi_level_at_valence_band_top_eV": {"+2": -3.63, "+1": -1.13, "0": 2.82}, "formation_energy_with_fermi_level_in_mid_gap_eV": 1.38, "growth_for_these_energies": {"favours_the_defect": "most", "chemical_potentials_from_elements_at_0_K_eV": {"O": -4.27}, "in_equilibrium_with": ["elemental Rb", "solid Lu₂O₃ from the Materials Project"]}, "opposite_growth": {"chemical_potentials_from_elements_at_0_K_eV": {"O": -1.1}, "in_equilibrium_with": ["O₂ gas at 1000 K and 1 bar"], "adds_to_formation_energy_eV": 3.17}, "unpaired_electrons": {"+2": 0, "+1": 1, "0": 0}, "capture_of_a_carrier": {"charge_before": 2, "captures": "electron", "zero_phonon_line_eV": 2.52, "relaxation_energy_eV": 0.81, "mean_phonon_energy_meV": 44, "huang_rhys_factor": 18.3, "classical_barrier_to_nonradiative_capture_eV": 0.91, "emission_peak_if_radiative_eV": 1.71, "emission_width_at_300_K_eV": 0.53}}, "structure": {"cell": {"a": 3.4, "c": 19.464}, "sites": [["Rb", "3a", 0, 0, 0], ["Lu", "3b", 0, 0, 0.5], ["O", "6c", 0, 0, 0.2246]], "relaxed_in": "r²SCAN", "starting_structure": "a measured one from the Crystallography Open Database"}, "ground_state": {"method": "r²SCAN", "program": "our DFT code", "energy_above_hull_meV_per_atom": 0, "magnetic_order": "none"}, "notes_on_the_results": {"notes": ["Aligned by the mean electrostatic potential, HSE06's valence-band top lies 0.94 eV below r²SCAN's, and its conduction-band bottom 0.29 eV above r²SCAN's, whose gap is 3.78 eV with the supercell's settings. Unless it is said below, a deep level stays put while those edges move, so its depth changes by that edge's shift.", "At a charge of +2, its 3 nearest Lu (at first 2.26 Å away) move about 0.25 Å outwards. At a charge of +1, with one unpaired electron and 73% of the atoms' spin on three Rb and three Lu, its 3 nearest Lu (at first 2.26 Å away) move about 0.1 Å outwards. At a charge of 0, its 3 nearest Lu (at first 2.26 Å away) move about 0.05 Å outwards.", "At a charge of +2 the defect can capture an electron from the conduction-band bottom, which frees 2.52 eV. The atoms then move, by 2.9 amu^½ Å in mass-weighted distance, and give 0.81 eV to phonons, so the emission peaks at 1.71 eV. Of that relaxation, 0.47 eV is the correction for the cell's size, mostly for the ions' polarisation beyond it. The motion and its forces are only those within the cell. By the forces that set off that motion, the phonons' mean energy is 44 meV, and so the Huang–Rhys factor is 18. That makes the band 0.44 eV wide at half its height in the cold, and 0.53 eV at 300 K. The two states' parabolas cross 0.91 eV up, which is the classical barrier to capture without light. Any error in HSE06's gap passes into these energies. Stiff modes rule the phonons' mean energy, so the Huang–Rhys factor is a lower bound. In our tests in GaN, this method's emission peaks were 0.15 to 0.9 eV too low.", "No run was made at a negative charge, since the search stops where PBEsol shows no level of the defect's own for more electrons, so such a state isn't ruled out.", "O₂ is taken as no richer than at 1000 K and 1 bar, and all else is at 0 K. With the Fermi level less than 1.81 eV above the valence-band top its energy is below zero, so it would form until it had pushed the Fermi level back.", "HSE06 often makes so wide a gap too narrow, by a few tenths of an eV or, in the widest, by over 2 eV, so levels may lie further from one edge or both than is given, and one just inside the true gap may be missed. The edges' error also passes into the formation energies of charged states, and of those with a shallow or localised carrier.", "Another form of this crystal is 2 meV per atom lower, so this one may be unstable to a distortion that this supercell can't hold."]}, "run_times": {"this_property": ["Our DFT code, r²SCAN single point (4 atoms, 196 k-points): 6 s on 4 vCPUs (Intel Xeon).", "Our DFT code, HSE06 single point with band energies (4 atoms, 100 k-points, bands at 1 k-point): 11 s on 16 vCPUs (Intel Xeon).", "Our DFT code, r²SCAN single point with band energies (4 atoms, 432 k-points, bands at 4 k-points): 5 s on 4 vCPUs (Intel Xeon).", "Our DFT code, r²SCAN DFPT Γ-point phonons, permittivity and Born charges with their ground state (4 atoms, 196 k-points, further k-points of its own for the field's response): 21 s on 4 vCPUs (AMD EPYC).", "pydefect, finite-size charge corrections, 7 runs: 2 to 3 s each on 4 vCPUs, summing to 16 s.", "Its runs, timed or not, include those on the perfect crystal, and any on an element, but not those behind its hull of competing phases."]}}